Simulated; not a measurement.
{"formula": "InVO(PO4)", "space_group": "P-1", "property": "lattice thermal conductivity", "of": {"temperature_K": 300}, "method": {"name": "the phonons' Boltzmann equation with three-phonon, four-phonon and isotope scattering but none by spins, and wave-like tunnelling between branches, on forces from r²SCAN+U", "program": "The DFT code, phono3py 4.13 and FourPhonon 1.3, with our own scripts for the force constants", "known_error": "In our test of r²SCAN near 300 K on 44 crystals that are bonded in three dimensions, it lay typically 13% above single crystals' measured values and 50% above polycrystals', and one in ten was off by a factor of 2. None of those was a metal or a magnet, or held hydrogen."}, "notes": ["The crystal is taken as perfectly ordered, and any mixing of its elements on one kind of site, as in a solid solution, would usually lower the conductivity, and greatly if their masses differ widely.", "The conductivity is a mean over directions, for the perfect lattice as it is at 0 K, whether or not that survives to this temperature.", "The force constants were fitted to the forces in 70 randomly displaced supercells, with Born charges found by perturbation theory with PBEsol+U, on the crystal as relaxed in that, with a U of 2.4 eV on V.", "The forces are those of the antiferromagnetic state that was calculated, at 0 K. Heat that the spins carry is left out, and so is their scattering of phonons. That scattering would lower the lattice's part, above all where the spins are disordered. In our test at 300 K, MnF₂, MnO and MnTe, and NiO and Fe₂O₃ with a U, came out at 0.7 to 1.4 times their measured conductivities, but Cr₂O₃ at 3.4 times.", "The strongest bonds set the cubic forces' share, which says little of a loosely held atom.", "The carriers' medians are weighted by the heat that each mode carries, and that of the free path needn't be the product of the other two. These medians follow whichever modes still carry the heat, so more scattering can raise them.", "Branches are counted from the lowest at each wavevector.", "The phonons' mesh has 441 wavevectors, and a listed mode's share of the heat is that of all its equivalent wavevectors together. The modes nearest Γ also stand for the longer waves that the mesh misses, so their shares, and those of the lowest frequencies, depend on the mesh.", "Tunnelling between branches is in the conductivity, and is left out of the shares of the heat and of the medians.", "The heat capacity and the diffusivity too are the vibrations' alone.", "Wavevectors q are in the reciprocal axes of the conventional cell.", "The remaining notes are on the crystal's structure and ground state.", "In our tests on oxides, the gap in r²SCAN with a U missed measured ones by 0.5 eV on average, and was about as often too wide as too narrow.", "r²SCAN+U can choose the wrong magnetic order, or give one to a crystal that really has none."], "structure": {"cell": {"a": 5.11, "b": 6.28, "c": 6.674, "alpha": 109.38, "beta": 108.75, "gamma": 95.45}, "sites": [["In", "2i", 0.0748, 0.2922, 0.0134], ["V", "2i", 0.3414, 0.8673, 0.7445], ["P", "2i", 0.3312, 0.3117, 0.5988], ["O", "2i", 0.0801, 0.2909, 0.3849], ["O", "2i", 0.2318, 0.1649, 0.7173], ["O", "2i", 0.2697, 0.9903, 0.0394], ["O", "2i", 0.4222, 0.7696, 0.4629], ["O", "2i", 0.4384, 0.5653, 0.7745]], "relaxed_in": "r²SCAN+U (U = 1 eV on V)", "starting_structure": "a guess, made by putting other elements into another crystal's structure, and relaxing or resizing it with learned potentials"}, "values": {"conductivity_W_per_m_K": 5.5, "conductivity_by_axis_W_per_m_K": {"a": 5.5, "b": 6.5, "c": 4.7}, "principal_conductivities_W_per_m_K": [4.5, 5.2, 6.8], "isotopically_pure_conductivity_W_per_m_K": 5.5, "conductivity_in_100_nm_grains_W_per_m_K": 3.5, "conductivity_by_axis_within_one_100_nm_grain_W_per_m_K": {"a": 3.4, "b": 4.3, "c": 3.0}, "frequency_below_which_heat_is_carried_in_100_nm_grains_cm-1": {"50%": 74, "90%": 278}, "percent_of_heat_by_the_lowest_three_branches_in_100_nm_grains": 60, "lattice_thermal_diffusivity_mm2_per_s": 2.2, "isochoric_heat_capacity_MJ_per_m3_K": 2.45, "heat_carriers": {"median_free_path_nm": 52, "median_speed_km_per_s": 3.2, "median_lifetime_ps": 14, "percent_of_heat_capacity_that_carries_half_the_heat": 0.49}, "frequency_below_which_heat_is_carried_cm-1": {"50%": 58, "90%": 207}, "percent_of_heat_by_frequency_cm-1": {"0 to 50": 35, "50 to 100": 40, "100 to 150": 8, "150 to 200": 6, "200 to 250": 3, "250 to 300": 2, "300 to 350": 1, "over 350": 4}, "percent_of_heat_by_branch": {"1": 27, "2": 26, "3": 21, "4": 5, "5": 2, "6": 1, "7 to 48": 18}, "modes_that_carry_the_most_heat": [{"branch": 3, "at": "q = (0, 1/7, 0)", "equivalent_wavevectors": 2, "frequency_cm-1": 58, "speed_km_per_s": 6.6, "lifetime_ps": 26, "percent_of_heat": 4.0}, {"branch": 2, "at": "q = (1/9, 0, 0)", "equivalent_wavevectors": 2, "frequency_cm-1": 30, "speed_km_per_s": 3.9, "lifetime_ps": 67, "percent_of_heat": 3.4}, {"branch": 1, "at": "q = (0, 1/7, −1/7)", "equivalent_wavevectors": 2, "frequency_cm-1": 27, "speed_km_per_s": 3.0, "lifetime_ps": 79, "percent_of_heat": 2.6}, {"branch": 3, "at": "q = (1/9, −1/7, 0)", "equivalent_wavevectors": 2, "frequency_cm-1": 66, "speed_km_per_s": 6.3, "lifetime_ps": 20, "percent_of_heat": 2.6}, {"branch": 3, "at": "q = (0, 0, 1/7)", "equivalent_wavevectors": 2, "frequency_cm-1": 49, "speed_km_per_s": 5.8, "lifetime_ps": 22, "percent_of_heat": 2.5}, {"branch": 3, "at": "q = (0, 1/7, −1/7)", "equivalent_wavevectors": 2, "frequency_cm-1": 58, "speed_km_per_s": 6.3, "lifetime_ps": 17, "percent_of_heat": 2.5}, {"branch": 1, "at": "q = (0, 0, 1/7)", "equivalent_wavevectors": 2, "frequency_cm-1": 25, "speed_km_per_s": 3.1, "lifetime_ps": 74, "percent_of_heat": 2.4}, {"branch": 3, "at": "q = (1/9, 0, 0)", "equivalent_wavevectors": 2, "frequency_cm-1": 49, "speed_km_per_s": 5.9, "lifetime_ps": 20, "percent_of_heat": 2.4}], "heat_capacity_weighted_anharmonic_linewidth_percent_of_frequency": 1.7, "cubic_forces_at_classical_thermal_displacements_percent_of_harmonic": 14, "four_phonon_percent_of_heat_carrying_phonons_scattering": 6, "tunnelling_percent_of_conductivity": 6}, "ground_state": {"method": "r²SCAN+U", "program": "dft", "energy_above_hull_meV_per_atom": 0, "magnetic_order": "antiferromagnetic"}, "notes_on_the_results": {"notes": ["The direction of the lowest principal value lies 15° from the normal to a and b.", "The conductivity would be 6% higher without four-phonon scattering, and unchanged in the relaxation-time approximation.", "Our own correction for the longest sound waves, which phono3py's mesh samples poorly, gives 18% of the conductivity.", "The grains' walls are taken to scatter every phonon. The conductivity in grains includes 0.33 W/(m K) of tunnelling, which was calculated again with the walls' scattering added to the modes' widths. The values by axis within one grain include tunnelling.", "Tunnelling isn't calculated again for the mean values without four-phonon scattering and with one isotope of each element, but is held at 0.33 W/(m K).", "By the fitted force constants, the lowest optical mode at Γ is 86 cm⁻¹, with 95% of its kinetic energy on In; and the lowest mode of the waves that double the cell, at q = (0, 1/2, 1/2), is 66 cm⁻¹, with 64% of its kinetic energy on In, 17% on O and 13% on V. A mode can be low because its atoms are heavy, so these shares needn't show which atom is held most loosely.", "A separate calculation of its harmonic spectrum, by frozen waves, found no imaginary mode at its own wavevectors."]}, "run_times": {"this_property": ["Drawing of randomly displaced supercells: 5 s on 4 vCPUs (AMD EPYC).", "r²SCAN+U single point, 74 runs (spin-polarised): from 71 s (96 atoms, 2×2×2 k-mesh) to 10 min (160 atoms, 6 k-points) on 16 vCPUs, summing to 3.8 h.", "PBEsol+U single point, 3 runs (32 atoms, spin-polarised): from 9 s (24 k-points) to 33 s (128 k-points) on 16 vCPUs (AMD EPYC), summing to 55 s.", "PBEsol+U search for the lowest filling of the orbitals (32 atoms, 12 k-points, spin-polarised, light settings): 2.5 min on 4 vCPUs (AMD EPYC).", "PBEsol+U relaxation (32 atoms, 24 k-points, spin-polarised, 6 steps): 18 s on 16 vCPUs (AMD EPYC).", "PBEsol+U single point with band energies, 3 runs (32 atoms, 128 k-points, spin-polarised): from 29 s (bands at 37 k-points) to 62 s (bands at 107 k-points) on 16 vCPUs (AMD EPYC), summing to 2.1 min.", "PBEsol+U DFPT permittivity and Born charges with their ground state (32 atoms, 40 k-points, further k-points of its own for the field's response, spin-polarised): 2.4 min on 16 vCPUs (AMD EPYC).", "phono3py and FourPhonon, phonon Boltzmann transport with three-phonon scattering and randomly sampled four-phonon processes, after a fit of force constants to given forces (16 atoms, 441 three-phonon q-points): 14 min on 16 vCPUs (AMD EPYC).", "Together these used 67 vCPU-hours."]}}